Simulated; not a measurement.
{"step": "OCHCHCO* → OCCHCO* + H*", "face": "Co(0001)", "about": "Part of a network of reactions for the thermal atomic layer deposition of Co on itself. The slab was cut from the crystal at rev-vdW-DF2's lattice (a = 2.478, c = 4.003 Å), and is 6.0 Å thick, with its lowest 50% of atoms held. It's a magnet in rev-vdW-DF2, with up to 1.7 μB on an atom, and the learned potentials that proposed its structures take no spin. In rev-vdW-DF2's tests of this slab with Cl, CO and an adatom, a finer k-mesh than the energies' moved an energy of adsorption by up to 0.02 eV (1.2%), a wider cell (where the site was the same) by 0.01 eV (0.7%), and more held layers by 0.02 eV (0.9%), where the percentages are of those energies' mean size. r²SCAN+rVV10 makes the clean slab a stronger magnet than rev-vdW-DF2 does (1.80 μB an atom against 1.67), and can stand apart on it: counted from CH₄ and H₂, it puts a C atom 0.67 eV higher, against at most 0.13 on the pure metals without spin.", "method": "Plane-wave PAW DFT in our DFT code. rev-vdW-DF2 made the structures and vibrations, from starts that learned potentials proposed, and r²SCAN+rVV10, optB88-vdW and RPBE are single points on those structures. optB88-vdW is close kin to rev-vdW-DF2, so their agreement shows little, and RPBE has no dispersion, so it binds large fragments too weakly. A star marks what is adsorbed. Each fragment is alone in its cell on a clean face, where a film that grows is crowded and rough. Energies are electronic, with no zero-point energy unless they say so. The slab is Co64, with its lowest 32 atoms held, in a cell of 0.85 nm² by 22.5 Å, with a dipole correction. Its k-mesh is 2×2 shifted for structures and 3×3 shifted for energies, which are extrapolated from a Gaussian smearing of 0.2 eV. Each energy had a search for lower electronic states. rev-vdW-DF2's also tested for a magnet, and the other methods have spin only where it found one. Wavenumbers are with the slab held still, so by the reduced mass the stretch of a bond to one of its atoms is too low, by up to about half where that atom is much the lighter. Reactants and products are each at their lowest found, and apart, from runs that aren't among those timed here. Free molecules and solids were relaxed in rev-vdW-DF2 too, in cells and meshes of their own, and each method has one cutoff for them and the slab. Atoms count as bonded within 1.22 times the sum of their covalent radii plus 0.1 Å, and hollows of different stacking aren't told apart.", "search": "The learned potential PET-MAD began 18 scans and 40 guesses with the bonds half made, and refined the lowest, which it also tried at 24 other places. Another learned potential climbed from 32 copies of the lowest tops. DFT tried 2 of the lowest paths, and a lower one may exist. Moves between sites and conformers are taken to be faster than the step. One calculator jumped between all these structures, which is the likely cause of any warning on its trajectory's energy.", "known_errors": ["Against 15 barriers of small molecules on Ru, Rh, Ir and NiAl, derived from measurements (three are those of functionals that match molecular beams, one of them RPBE), the mean absolute error was 0.41 eV (46% of the mean size) in rev-vdW-DF2, 0.50 (55%) in r²SCAN+rVV10, 0.35 (39%) in optB88-vdW and 0.16 (18%) in RPBE. On average rev-vdW-DF2 put the 7 from the gas 0.56 eV (77%) too low, the 5 splittings on the surface 0.29 eV (31%) too low and the 3 recombinations 0.28 eV (22%) too high. In rev-vdW-DF2, 29 differences between them of over 0.2 eV (0.87 on average) were 58% off, and 86% had the right sign. So rev-vdW-DF2 missed our pass mark (0.2 eV and 25%, with differences under 50% off and 85% right in sign). RPBE met it. Trends between faces are barely tested. No measured case had a halogen, a precursor or a large ligand, or was on Mo or a silicide.", "A random 162 steps were searched again on PET-MAD alone, about three times as hard and from another seed. In rev-vdW-DF2 its top was over 0.1 eV lower (about 14% of a typical barrier) in 24, and that much higher in 11. Only 10 of the lower ones were converged saddles that lead to the products, and those were at most 0.5 eV lower.", "As a test of the program alone, VASP made r²SCAN+rVV10 single points on the same structures for 1099 steps of smaller fragments without spin. Its barriers differed from our DFT code's by a mean 0.004 eV (0.6% of their mean size), and by at most 0.03."], "outcome": "The top is a saddle that was converged on DFT's forces, with a negative curvature along its mode. DFT relaxations from its two sides gave the structures before and after it. Those could stop at 0.05 eV/Å, so either may be a shelf and no true minimum.", "top_above_the_reactants_eV": {"rev-vdW-DF2": 0.26, "r²SCAN+rVV10": 0.51, "optB88-vdW": 0.36, "RPBE": 0.26, "range": "0.25 eV, 72% of their mean size (0.25 eV without RPBE)"}, "top_above_the_free_molecule_eV": {"rev-vdW-DF2": -1.82, "r²SCAN+rVV10": -1.88, "optB88-vdW": -1.66, "RPBE": -0.18, "range": "1.70 eV, 123% of their mean size (0.22 eV without RPBE)", "signs": "agree"}, "reaction_energy_eV": {"rev-vdW-DF2": -0.25, "r²SCAN+rVV10": -0.02, "optB88-vdW": -0.18, "RPBE": -0.27, "range": "0.25 eV, 139% of their mean size (0.23 eV without RPBE)", "signs": "too near zero to tell"}, "rates": {"about": "By transition-state theory, at kT/h over the highest in free energy of the top and the two sides, with no tunnelling, diffusion or count of equivalent paths. Where two fragments meet, a constant is per site, and is to be multiplied by both coverages. The adsorbate's atoms vibrate harmonically on a rigid slab, with imaginary modes and those under 50 cm⁻¹ raised to that, which understates the entropy of what is loosely bound.", "°C": [200, 300, 400], "forward": {"rev-vdW-DF2_zero_point_change_to_the_top_eV": -0.16, "rev-vdW-DF2_prefactor_over_the_top_at_300_°C_per_s": "9.0e+12", "log10_rate_constant_per_s": {"rev-vdW-DF2": [11.8, 12.0, 12.2], "r²SCAN+rVV10": [9.2, 9.9, 10.4], "optB88-vdW": [10.8, 11.2, 11.5], "RPBE": [11.8, 12.1, 12.3], "range": [2.6, 2.2, 1.9], "range_without_RPBE": [2.6, 2.1, 1.8]}}, "backward": {"rev-vdW-DF2_zero_point_change_to_the_top_eV": -0.02, "rev-vdW-DF2_prefactor_over_the_top_at_300_°C_per_s": "8.2e+12", "log10_rate_constant_per_s": {"rev-vdW-DF2": [7.6, 8.5, 9.2], "r²SCAN+rVV10": [7.4, 8.4, 9.1], "optB88-vdW": [7.4, 8.4, 9.1], "RPBE": [7.4, 8.4, 9.1], "range": [0.2, 0.1, 0.1], "range_without_RPBE": [0.2, 0.1, 0.1]}}, "from_the_gas": {"about": "Of an ideal gas that is trapped at every collision, and then either leaves or takes this step, on 15 sites a nm².", "collisions_per_site_and_s_at_10_Pa": [9600.0, 8800.0, 8100.0], "log10_chance_per_collision": {"rev-vdW-DF2": [0.0, 0.0, 0.0], "r²SCAN+rVV10": [0.0, 0.0, 0.0], "optB88-vdW": [0.0, 0.0, 0.0], "RPBE": [-3.0, -3.5, -3.8], "range": [3.0, 3.5, 3.8], "range_without_RPBE": [0.0, 0.0, 0.0]}}}, "in_rev-vdW-DF2": {"apart": {"OCHCHCO*": "O to 2 Co (×2); C to 3 Co; C to 1 Co (×2)", "H*": "H to 3 Co", "OCCHCO*": "O to 1 Co (×2); C to 3 Co (×2); C to 1 Co"}, "along_the_path": {"before": {"eV_against_the_top_on_the_structures_mesh": -0.16, "parting_C5–H6_Å": 1.17, "bonded": "O to 1 Co (×2); C to 3 Co (×2); C to 1 Co; H to 1 Co"}, "top": {"eV_against_the_top_on_the_structures_mesh": 0.0, "parting_C5–H6_Å": 1.54, "bonded": "O to 1 Co (×2); C to 3 Co (×2); C to 1 Co; H to 1 Co"}, "after": {"eV_against_the_top_on_the_structures_mesh": -0.51, "parting_C5–H6_Å": 2.66, "bonded": "O to 1 Co (×2); C to 3 Co (×2); C to 1 Co; H to 3 Co"}}, "at_the_top": {"bonds_to_the_slab_Å": {"O1–Co(s)": [1.98], "C2–Co(s)": [1.92, 2.17, 2.24], "C3–Co(s)": [2.15], "C5–Co(s)": [1.94, 2.25, 2.26], "H6–Co(s)": [1.54], "O7–Co(s)": [1.98]}, "own_bonds_Å": {"O1–C2": 1.3, "C2–C3": 1.43, "C3–H4": 1.09, "C3–C5": 1.43, "C5–O7": 1.3}, "bader_charge_e": -1.22, "bader_charges_e": {"O1": -1.03, "C2": 0.43, "C3": -0.09, "H4": 0.08, "C5": 0.49, "H6": -0.05, "O7": -1.05}, "work_function_eV": {"clean": 5.21, "with_it": 5.24}, "d_band_centre_of_the_bonded_atoms_when_clean_eV": -1.39, "moment_of_the_cell_μB": {"clean": 106.89, "with_it": 104.88}, "largest_move_of_a_slab_atom_Å": 0.09, "wavenumbers_cm-1": "733i 98 158 175 245 297 321 375 433 484 533 599 612 781 1078 1093 1183 1331 1353 1780 3047", "structure_Å": "O1 0.00 0.00 1.93; C2 -0.94 0.80 1.54; C3 -1.17 2.08 2.13; H4 -0.54 2.45 2.96; C5 -2.21 2.91 1.60; H6 -3.54 2.12 1.52; O7 -2.37 4.14 1.96; Co(s) 0.60 0.17 0.06; Co(s) -0.65 2.37 0.07; Co(s) -1.95 0.19 0.03; Co(s) -1.95 4.55 0.07; Co(s) -3.20 2.33 0.03"}}, "notes": ["No barrier was sought between the gas and its adsorbed state."], "run_times": ["a search for a fragment's poses with the learned potential PET-MAD (71 atoms): 648 s on 16 vCPUs (AMD EPYC).", "a search for a step's saddles with the learned potential PET-MAD (71 atoms): 958 s on 16 vCPUs (Intel Xeon).", "rev-vdW-DF2 search for a saddle and its ends in our DFT code, with the learned potential PET-MAD choosing the steps, 2 runs (71 atoms): 475 to 1,545 s each on 16 vCPUs (AMD EPYC, Intel Xeon).", "rev-vdW-DF2 relaxation of a slab in our DFT code (64 atoms): 82 s on 16 vCPUs (Intel Xeon).", "rev-vdW-DF2 single point on a slab in our DFT code, with a search for lower electronic states, 3 runs (64 to 71 atoms): 138 to 294 s each on 16 vCPUs (AMD EPYC, Intel Xeon).", "r²SCAN+rVV10 single point on a slab in our DFT code, with a search for lower electronic states, 2 runs (64 to 71 atoms): 241 to 318 s each on 16 vCPUs (AMD EPYC).", "optB88-vdW single point on a slab in our DFT code, with a search for lower electronic states, 2 runs (64 to 71 atoms): 181 to 277 s each on 16 vCPUs (AMD EPYC, Intel Xeon).", "RPBE single point on a slab in our DFT code, with a search for lower electronic states, 2 runs (64 to 71 atoms): 115 to 124 s each on 16 vCPUs (AMD EPYC).", "searches for saddles and their ends with a learned potential, and not DFT (71 atoms): 25 s on one shared H100.", "rev-vdW-DF2 force constants of an adsorbate by finite differences in our DFT code, 2 runs (71 atoms): 258 to 1,103 s each on 16 vCPUs (AMD EPYC, Intel Xeon)."]}